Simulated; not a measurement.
{"formula": "MgSb2Te4", "space_group": "R-3m", "property": "Seebeck coefficient against doping and temperature", "of": {"carriers": "electrons"}, "method": {"name": "Boltzmann equation at a constant relaxation time, on HSE06's bands with spin–orbit coupling, as our own script fitted them to its levels and r²SCAN's", "program": "The DFT code and BoltzTraP2 26.3.1", "known_error": "In our tests on 16 doped crystals with gaps under 1 eV in r²SCAN, it missed 66 measured coefficients by 20 μV/K in the median, and nine in ten by under 70. Our checks add no k-points between the lines that a note describes, so a value can occasionally be off by several times what they show, above all where many bands cross near an edge, as in a supercell."}, "notes": ["The undoped values hang on the gap, and the coefficient above all on the assumption that electrons and holes have the same relaxation time. At 300 K they hold only for a perfect crystal, since a real one's defects can outnumber so few carriers.", "Each mass is that of one parabolic band with as many electrons and the same conductivity or Seebeck coefficient. Those are of the electrons alone, and count the undoped crystal's own among them.", "The values without an axis are for grains of all orientations side by side.", "While one sign of carrier conducts, the coefficient depends on how the relaxation time changes with energy, and not on its length. The second set of values has scattering in proportion to the density of states, which in doped crystals missed measurements by more, nearly always falling short, and sometimes had the wrong sign.", "Doping only moves the Fermi level in the static crystal's bands, which is crude at 10²¹ per cm³. Phonon drag and polarons are left out, and whether the crystal can be so doped or so heated isn't calculated.", "The remaining notes are on the crystal's structure and ground state.", "The ground state's two gaps alone don't show whether spin–orbit coupling has inverted the bands.", "Without spin–orbit coupling, a narrow gap in r²SCAN+rVV10 of a compound of Sb, Te, Hg or Tl can be too wide as well as too narrow.", "With spin–orbit coupling a gap in r²SCAN+rVV10 is usually too narrow, unless the bands are inverted, so it needn't be nearer the real one than the gap without."], "values": {"net_doping_per_cm3": [1e+18, 1e+19, 1e+20, 1e+21], "seebeck_coefficient_microvolt_per_K": {"300 K": [-295, -136, -92, -58], "600 K": [-453, -287, -188, -100], "900 K": [-276, -399, -262, -129]}, "seebeck_coefficient_with_scattering_by_density_of_states_microvolt_per_K": {"300 K": [-222, -64, 30, -35], "600 K": [-327, -148, -14, -44], "900 K": [-205, -219, -72, -44]}, "seebeck_coefficient_by_axis_microvolt_per_K": {"a": {"300 K": [-296, -136, -82, -55], "600 K": [-446, -276, -172, -96], "900 K": [-277, -383, -246, -123]}, "c": {"300 K": [-286, -135, -178, -64], "600 K": [-525, -390, -282, -111], "900 K": [-270, -484, -332, -144]}}, "conductivity_over_relaxation_time_1e18_per_ohm_m_s": {"300 K": [0.15, 1.3, 8.0, 64], "600 K": [0.11, 0.99, 7.5, 63], "900 K": [0.25, 0.82, 6.9, 59]}, "conductivity_over_relaxation_time_by_axis_1e18_per_ohm_m_s": {"a": {"300 K": [0.21, 1.8, 11, 72], "600 K": [0.15, 1.3, 9.7, 70], "900 K": [0.31, 1.0, 8.5, 66]}, "c": {"300 K": [0.033, 0.26, 2.3, 50], "600 K": [0.03, 0.28, 3.2, 48], "900 K": [0.12, 0.38, 3.8, 45]}}, "undoped_seebeck_coefficient_microvolt_per_K": {"300 K": -323, "600 K": -194, "900 K": -176}, "undoped_seebeck_coefficient_with_scattering_by_density_of_states_microvolt_per_K": {"300 K": -534, "600 K": -267, "900 K": -153}, "undoped_seebeck_coefficient_by_axis_microvolt_per_K": {"a": {"300 K": -444, "600 K": -244, "900 K": -182}, "c": {"300 K": 382, "600 K": 92, "900 K": -146}}, "undoped_conductivity_over_relaxation_time_1e18_per_ohm_m_s": {"300 K": 6.3e-05, "600 K": 0.021, "900 K": 0.22}, "undoped_conductivity_over_relaxation_time_by_axis_1e18_per_ohm_m_s": {"a": {"300 K": 8.1e-05, "600 K": 0.027, "900 K": 0.27}, "c": {"300 K": 2.8e-05, "600 K": 0.0095, "900 K": 0.11}}, "undoped_carriers_of_each_sign_per_cm3": {"300 K": 270000000000000.0, "600 K": 1.3e+17, "900 K": 1.8e+18}, "fermi_level_above_the_conduction_band_bottom_eV": {"300 K": [-0.02, 0.06, 0.21, 0.4], "600 K": [-0.12, 0.01, 0.16, 0.38], "900 K": [-0.21, -0.09, 0.1, 0.36]}, "conductivity_mass_in_electron_masses": {"300 K": [0.18, 0.21, 0.35, 0.44], "600 K": [0.26, 0.28, 0.38, 0.45], "900 K": [0.36, 0.36, 0.41, 0.48]}, "seebeck_mass_in_electron_masses": {"300 K": [0.21, 0.25, 0.7, 2.0], "600 K": [0.4, 0.46, 0.93, 1.8], "900 K": [0.83, 0.87, 1.2, 1.6]}, "highest_power_factor_over_relaxation_time_1e10_W_per_m_K2_s": {"300 K": 23, "600 K": 63, "900 K": 99}, "doping_at_that_power_factor_per_cm3": {"300 K": 7e+20, "600 K": 8e+20, "900 K": 9e+20}, "seebeck_coefficient_at_that_power_factor_microvolt_per_K": {"300 K": -70, "600 K": -110, "900 K": -139}, "with_a_coefficient_of_at_least_100_microvolt_per_K": {"highest_power_factor_over_relaxation_time_1e10_W_per_m_K2_s": {"300 K": 2.7}, "doping_at_that_power_factor_per_cm3": {"300 K": 2e+19}, "seebeck_coefficient_at_that_power_factor_microvolt_per_K": {"300 K": -100}}, "gap_of_these_bands_eV": 0.48}, "structure": {"cell": {"a": 4.28, "c": 41.26}, "sites": [["Mg", "3a", 0, 0, 0], ["Sb", "6c", 0, 0, 0.4224], ["Te", "6c", 0, 0, 0.1295], ["Te", "6c", 0, 0, 0.2936]], "relaxed_in": "r²SCAN+rVV10", "starting_structure": "a calculated one from the Alexandria database"}, "ground_state": {"method": "r²SCAN+rVV10", "program": "dft", "energy_above_hull_meV_per_atom": 14, "magnetic_order": "none"}, "notes_on_the_results": {"notes": ["The bands are r²SCAN's, corrected by a fit to HSE06's own levels at 43 k-points. Near the edges the fit misses a point that is left out of it by about 4 meV, on average.", "The bands have a gap of 0.48 eV, against a gap of 0.34 eV in r²SCAN with spin–orbit coupling. HSE06 was made self-consistent on a thin k-mesh, which can widen a narrow gap by about 0.05 eV.", "The sums count the calculated bands' states within 1.2 eV of the band edges, with BoltzTraP2's limit on the Fermi function's argument (fd._FD_XMAX) set to 60. For the second set, our script finds the mean squared velocity at each energy in bins of 0.005 meV, on up to eight randomly shifted k-meshes.", "BoltzTraP2 interpolated the bands from 1,494 k-points that symmetry leaves distinct, and misses further points near the edges by about 1 meV. The crystal's lattice planes lie up to 13.8 Å apart, so each k-point near a band edge was put on a line of 16 across the zone, at right angles to those planes. As a check, the sums were repeated with lines of half as many, and with a Fourier series that is smoother from one line to the next, each time with other random shifts. That changes the given tables of Seebeck coefficients and conductivities by 1% or less, with a coefficient's size taken as at least 86 μV/K and at most 500.", "The undoped crystal's own electrons and holes change the coefficient by 10 μV/K or more up to 10¹⁸ per cm³ at 600 K and up to 10¹⁹ at 900 K, and the second set's often at heavier doping and lower temperature too. Those values hang on the gap, and on giving electrons and holes the same relaxation time.", "The highest power factor is sought among the dopings of 10¹⁷ to 10²¹ per cm³ that give the coefficient the carriers' own sign, and leave the Fermi level within 0.5 eV of the gap. At 300 K its coefficient is under 100 μV/K in size, so the carriers' own conduction of heat would leave a poor thermoelectric."]}, "run_times": {"this_property": ["r²SCAN single point, 2 runs (7 atoms): 5 s (49 k-points) and 8 s (196 k-points) on 4 vCPUs (AMD EPYC).", "r²SCAN single point with band energies, 3 runs (7 atoms, 121 k-points): from 10 s (bands at 19 k-points) to 15 s (bands at 88 k-points) on 4 vCPUs (AMD EPYC), summing to 36 s.", "r²SCAN+SOC single point with band energies, 5 runs (7 atoms, 100 k-points): from 7 s (bands at 11 k-points) to 26 s (bands at 100 k-points) on 16 vCPUs, summing to 73 s.", "r²SCAN+SOC single point with band energies (7 atoms, 100 k-points, bands at 4 k-points): 21 s on 4 vCPUs (Intel Xeon).", "Gaussian-process model of a hybrid's correction to the bands, 3 runs: 1 s each on 4 vCPUs (AMD EPYC), summing to 3 s.", "HSE06+SOC single point with band energies, 2 runs (7 atoms, 16 k-points, light settings): 77 s (bands at 17 k-points) and 2.3 min (bands at 22 k-points) on 16 vCPUs.", "r²SCAN+SOC single point with band energies, 10 runs (7 atoms, 100 k-points): from 18 s to 42 s (both of those: bands at 131 k-points) on 16 vCPUs (Intel Xeon), summing to 5.3 min.", "BoltzTraP2, band interpolation and Boltzmann transport, 3 runs (7 atoms, 9 bands): from 43 s (758 irreducible k-points) to 72 s (1,494 irreducible k-points) on 4 vCPUs (AMD EPYC), summing to 2.9 min.", "Together these used 3.0 vCPU-hours."]}}